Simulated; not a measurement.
{"formula": "ThP4O12", "space_group": "P-1", "property": "band gap under pressure", "method": {"name": "r²SCAN, from cells of slightly less and more volume with the shape and atoms relaxed, at 0 K", "program": "dft", "known_error": "In our tests of r²SCAN on nine mostly stiff crystals without moments, the gap's dE/d ln V was on average 1.0 eV from the measured one and its dE/dP 7 meV per GPa, though a soft crystal's error per GPa can be many times that."}, "notes": ["The slopes leave out spin–orbit coupling, which can change them.", "The remaining notes are on the crystal's structure and ground state.", "The gap in r²SCAN is typically 20 to 30% too narrow, by our tests.", "With spin–orbit coupling a gap in r²SCAN is usually too narrow, so it needn't be nearer the real one than the gap without."], "caution": "Some of these results are doubtful; see the notes after them.", "structure": {"cell": {"a": 8.272, "b": 8.814, "c": 14.698, "alpha": 78.44, "beta": 74.81, "gamma": 62.29}, "sites": [["Th", "2i", 0.0926, 0.1609, 0.1098], ["Th", "2i", 0.3726, 0.3268, 0.3921], ["P", "2i", 0.1124, 0.3522, 0.6413], ["P", "2i", 0.1196, 0.0784, 0.3687], ["P", "2i", 0.2347, 0.7459, 0.4952], ["P", "2i", 0.2485, 0.0133, 0.7432], ["P", "2i", 0.2662, 0.7224, 0.0204], ["P", "2i", 0.303, 0.469, 0.7463], ["P", "2i", 0.3768, 0.3744, 0.1231], ["P", "2i", 0.3969, 0.134, 0.8671], ["O", "2i", 0.0742, 0.4979, 0.3468], ["O", "2i", 0.0904, 0.7917, 0.5936], ["O", "2i", 0.0924, 0.2011, 0.7173], ["O", "2i", 0.1343, 0.0668, 0.267], ["O", "2i", 0.1296, 0.5945, 0.8004], ["O", "2i", 0.1291, 0.9003, 0.4232], ["O", "2i", 0.1549, 0.9243, 0.8179], ["O", "2i", 0.1616, 0.6765, 0.9708], ["O", "2i", 0.1653, 0.8834, 0.0684], ["O", "2i", 0.2013, 0.2873, 0.5461], ["O", "2i", 0.2197, 0.3574, 0.1021], ["O", "2i", 0.2246, 0.1769, 0.9417], ["O", "2i", 0.2438, 0.5886, 0.4671], ["O", "2i", 0.2544, 0.1226, 0.3934], ["O", "2i", 0.2592, 0.3863, 0.6745], ["O", "2i", 0.3568, 0.5665, 0.096], ["O", "2i", 0.3578, 0.9284, 0.6544], ["O", "2i", 0.3844, 0.0541, 0.7825], ["O", "2i", 0.4098, 0.745, 0.5042], ["O", "2i", 0.4097, 0.3063, 0.8143], ["O", "2i", 0.4137, 0.3222, 0.2207], ["O", "2i", 0.421, 0.9806, 0.1052], ["O", "2i", 0.445, 0.5276, 0.6896], ["O", "2i", 0.4432, 0.7341, 0.9504]], "relaxed_in": "r²SCAN", "starting_structure": "a calculated one from the Materials Project"}, "values": {"gap_slope_with_pressure_meV_per_GPa": 84.9, "gap_slope_with_log_volume_eV": -4.13, "least_direct_gap_slope_with_log_volume_eV": null, "hydrostatic_bulk_modulus_GPa": 48.7}, "ground_state": {"method": "r²SCAN", "program": "dft", "energy_above_hull_meV_per_atom": 0, "band_gap_eV": 6.05, "band_gap_with_spin_orbit_eV": 5.95, "magnetic_order": "none"}, "notes_on_the_results": {"notes": ["With 2% less and more volume (steps of 0.02 in ln V), and the shape and atoms relaxed, the pressure changes by +0.99 and −0.96 GPa, which is a bulk modulus of 48.7 GPa. Each 1% of volume changes a by 0.42%, b by 0.28% and c by 0.37%, and the angles too.", "The r²SCAN gap changes by +79 meV when squeezed and by −86 meV when stretched, so dE/d ln V is −4.13 eV and dE/dP is 84.9 meV per GPa.", "The least direct gap changes by +76 meV when squeezed and by −84 meV when stretched. Those make no single slope. The squeezed side alone gives a dE/d ln V of −3.79 eV and the stretched side −4.22, and neither counts as a result.", "The remaining notes are on the crystal's structure and ground state.", "The ground state's band edges weren't searched for again with spin–orbit coupling, so its gap with that may be too wide."]}, "run_times": {"this_property": ["r²SCAN relaxation in a fixed cell, 11 runs (68 atoms, 60 k-points): from 1.7 min to 3.9 min (both of those: 7 steps) on 16 vCPUs, summing to 32 min.", "r²SCAN single point with band energies, 3 runs (68 atoms, 12 k-points, bands at 48 k-points): 43 to 91 s each on 16 vCPUs (Intel Xeon), summing to 3.2 min.", "Together these used 9.4 vCPU-hours."]}}